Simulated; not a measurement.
{"film": "amorphous Ga–Zn oxide (Ga:Zn = 1:5)", "defect": "one H in an oxygen vacancy", "method": "Plane-wave PAW DFT in VASP 6.6.1, with the potentials In_d, Ga_d_GW, Zn, O and H, at 450 eV, in a periodic amorphous cell of about 72 metal atoms, made self-consistent at the one k-point (¼, ¼, ¼). Each run begins with a rough one in PBEsol, which in a charged cell gives a BRMIX warning, as it starts from neutral atoms. Every run is a single point at a structure that r²SCAN relaxed in our DFT code, in a cell that a learned potential had quenched. A defect's structure is a minimum from a search about one site. It needn't be the lowest there, nor its charge the stable one. The cell has one defect for about 100 O, and a uniform background cancels any charge. Its O are matched to the perfect film's by the least movement, which also names any vacant site, and a distance from the defect is from the nearest of that site and its H. r²SCAN and LAK are meta-GGAs, and HSE06 is a screened hybrid. A quadrupole coupling, as NMR sees it, is C_Q = eQV_zz/h, where V_zz is the largest principal value in size of the electric field gradient at the nucleus, with the atoms at rest and no spin. η is that tensor's asymmetry, from 0 to 1, and near 1 the sign of C_Q means little. Q is 2.85783 for ²H, −25.58 for ¹⁷O, 772 for ¹¹⁵In, 107 for ⁷¹Ga and 122 for ⁶⁷Zn, in mb (Pyykkö, Mol. Phys. 116, 1328, 2018), the last good to 8%. The cores are frozen, so their polarisation is left out. The atoms described are any H, any hydroxyl's O, the nearest metal to any H on metal and, where electrons are trapped, the nearby metal or pair of metals whose spheres gain most s electrons in r²SCAN. Beside an H, those must also match the metals that hold the electrons in our DFT code. If that leaves no O or no metal, the most changed one is added, which is that within 4 Å whose 1s level the defect moves most, up or down. In, Ga and Zn count as bonded to O within 2.65, 2.35 and 2.5 Å, and to H within 2.45, 2.2 and 2.25, and H to O within 1.3.", "film's_making": "The film is modelled by 7 cubic, periodic and stoichiometric cells of 150 atoms, with no surface and no hydrogen of their own. A learned potential cooled each from a melt, at 30 K/ps from 1,900 to 700 K, at no pressure. Most compositions were cooled more slowly, but those like this one then tend to crystallise. 1 more of this film's cells was dropped for beginning to crystallise. r²SCAN relaxed the cells to zero pressure, though a cube keeps a shear stress of about 1 GPa, and aged them: it put a vacancy (neutral, and +2) or a proton at each O, or a hydride beside each metal atom, relaxed, undid that and relaxed again, and kept any form that was over 0.04 eV lower with no O–O or metal–metal bond. A wider search can still find lower ones. A sputtered or ALD film isn't made so, and its structure may differ.", "known_errors": "Against PySCF's r²SCAN with all electrons in 11 small molecules, the gradients at In, Ga and Zn were on average 10 to 12% too small with the usual potentials, and 2 to 4% with semicore ones, which free the next s and p shells. With either they were about 4% too small at O, and 3% too large at H. In four cells of amorphous InGaZnO₄, semicore potentials raised In's by 10%, Ga's by 9% and Zn's by 4%. No value here is corrected for that. In five defects' cells with the usual potentials, a cutoff of 600 eV or four k-points moved an element's in r²SCAN by under 1% on average. No larger cell was tried, and no second code has repeated a film.", "lab_check": "Against seven measured couplings of Zn, Ga and O in crystalline oxides and hydroxides, r²SCAN's median miss was 20%, which misses our bar of 15%, LAK's 20% and HSE06's 18%. r²SCAN's were 20 to 26% too small at three Ga, 43% at the one Zn, and up to 17% too large at three O. With semicore potentials, which we tried afterwards, its median miss was 18%. We found none at In or H, or in a film.", "series": "Quadrupole couplings: single H atoms in oxygen vacancies in amorphous Ga–Zn oxide (Ga:Zn = 1:5)", "cell": {"name": "cell 5, site 81", "atoms_with_no_defect": "Ga12 Zn60 O78", "side_Å": 12.34, "film's_density_g/cm³": 5.27}, "charge": "−1", "hydrogen_is": "H on metal", "metals_about_the_vacant_site_in_the_perfect_film": "GaZn2", "atoms_within_4_Å_of_the_defect_or_described_below,_by_their_numbers_in_this_cell,_xyz_in_Å": "the vacant site: 1.92 -0.80 0.46; H 149: 0.00 0.00 0.00; Ga 3: 2.49 0.37 1.08; Zn 30: 2.93 -2.11 0.73; Zn 59: -0.82 -0.45 1.39; Zn 48: 0.99 -1.10 -0.91; O 100: -0.55 -2.46 -0.55; Zn 29: 0.93 2.00 -1.36; O 143: 1.63 1.99 0.54; O 73: -0.86 2.43 -0.66; O 98: -2.58 -0.50 0.57; O 138: 1.14 0.39 -2.43; Zn 26: -2.46 1.23 -0.54; Zn 16: -0.21 2.54 1.18; O 145: -0.56 1.08 2.53; O 87: 2.26 0.70 2.97; O 103: 4.01 -1.65 2.35; O 148: 1.60 -3.71 0.93; O 131: 1.87 -2.58 -1.94; Zn 38: -2.25 -1.73 -0.95; O 144: 4.35 0.92 1.03; O 74: -2.28 -0.05 -2.17; O 133: -0.34 -2.01 2.47; Ga 10: -0.16 -3.18 1.09; Zn 32: -0.60 -0.11 -3.25; O 140: 4.26 -3.06 -0.33; Zn 66: 5.49 -0.66 1.55; Zn 34: 3.53 -0.45 3.89; Zn 45: 1.66 -4.28 -1.07; Zn 35: 3.77 -2.72 -2.30", "about_this_form": ["Its H is bonded as at charge +1, and metals nearby trap the two further electrons. Except in Ga-rich films with no In, such forms nearly always lie over their site's form at +1 in HSE06, even with the Fermi level at the conduction edge."], "nuclei": [{"nucleus": "²H of atom 149", "is": "an H on metal", "neighbours_(and_how_many_O_each_metal_has)": "Zn at 1.68 Å (3 O), Zn at 1.74 Å (3 O); nearest O at 2.58 and 2.63 Å", "C_Q_MHz": {"r²SCAN": 0.053, "LAK": 0.054, "HSE06": 0.055}, "η": {"r²SCAN": 0.46, "LAK": 0.47, "HSE06": 0.45}}, {"nucleus": "¹⁷O of atom 100", "is": "the most changed O within 4 Å", "neighbours_(and_how_many_O_each_metal_has)": "Ga at 1.83 Å (4 O), Zn at 1.90 Å (4 O), Zn at 2.09 Å (3 O)", "from_the_defect_Å": 2.58, "in_the_perfect_film": "Ga at 1.85 Å (4 O), Zn at 1.91 Å (4 O), Zn at 1.98 Å (4 O), Zn at 2.40 Å (4 O)", "moved_from_there_Å": 0.52, "in_the_perfect_film_in_r²SCAN": {"C_Q_MHz": 3.58, "η": 0.68}, "C_Q_MHz": {"r²SCAN": 4.38, "LAK": 4.19, "HSE06": 4.43}, "η": {"r²SCAN": 0.73, "LAK": 0.75, "HSE06": 0.76}}, {"nucleus": "⁶⁷Zn of atom 59", "is": "the nearest metal to an H on metal", "neighbours": "O at 1.93, 1.94 and 1.95 Å; H at 1.68 Å; nearest metal Ga at 2.82 Å", "from_the_defect_Å": 1.68, "in_the_perfect_film": "O at 1.91, 1.91, 1.91 and 2.40 Å; nearest metal Ga at 2.73 Å", "moved_from_there_Å": 0.3, "in_the_perfect_film_in_r²SCAN": {"C_Q_MHz": 44.0, "η": 0.23}, "C_Q_MHz": {"r²SCAN": 10.8, "LAK": 10.8, "HSE06": 10.8}, "η": {"r²SCAN": 0.68, "LAK": 0.68, "HSE06": 0.71}}, {"nucleus": "⁷¹Ga of atom 3", "is": "a metal with a share of the trapped electrons", "neighbours": "O at 1.91, 1.93 and 1.94 Å; nearest metal Zn at 2.54 Å", "from_the_defect_Å": 1.44, "in_the_perfect_film": "O at 1.79, 1.85, 1.86 and 1.88 Å; nearest metal Zn at 3.00 Å", "moved_from_there_Å": 0.38, "s_electrons_gained_in_r²SCAN": 0.1, "in_the_perfect_film_in_r²SCAN": {"C_Q_MHz": -13.4, "η": 0.35}, "C_Q_MHz": {"r²SCAN": -21.1, "LAK": -22.5, "HSE06": -22.1}, "η": {"r²SCAN": 0.34, "LAK": 0.32, "HSE06": 0.33}}, {"nucleus": "⁶⁷Zn of atom 30", "is": "a metal with a share of the trapped electrons", "neighbours": "O at 1.95, 2.01 and 2.09 Å; nearest metal Ga at 2.54 Å", "from_the_defect_Å": 1.67, "in_the_perfect_film": "O at 1.91, 1.93, 1.97 and 2.04 Å; nearest metal Zn at 3.02 Å", "moved_from_there_Å": 0.28, "s_electrons_gained_in_r²SCAN": 0.05, "in_the_perfect_film_in_r²SCAN": {"C_Q_MHz": 19.8, "η": 0.9}, "C_Q_MHz": {"r²SCAN": -15.6, "LAK": -16.3, "HSE06": -16.4}, "η": {"r²SCAN": 0.85, "LAK": 0.81, "HSE06": 0.81}}], "other_atoms_within_4_Å": {"columns": "the atom (and its neighbours), its distance from the defect in Å, C_Q in MHz in the perfect film in r²SCAN, the same here in r²SCAN, LAK and HSE06, and η here in r²SCAN", "rows": ["Zn 48 (3 O and 1 H, was 4 O) 1.68 11.5 -20.8 -21.4 -21.4 0.98", "Zn 29 (4 O) 2.59 -16.5 -16.9 -17.2 -17.9 0.38", "O 143 (GaZn3) 2.63 -2.37 -3.58 -3.47 -3.67 0.24", "O 73 (Zn4) 2.66 -1.71 -1.88 -1.87 -1.87 0.52", "O 98 (Zn4) 2.69 2.73 -1.73 1.64 -1.81 0.97", "O 138 (Zn4) 2.71 1.71 1.47 1.36 1.53 0.62", "Zn 26 (5 O) 2.80 19.0 20.0 20.6 20.1 0.36", "Zn 16 (4 O) 2.81 25.4 26.9 27.4 27.2 0.48", "O 145 (GaZn3) 2.81 2.79 -2.66 -2.54 -2.80 0.69", "O 87 (Ga2Zn) 2.95 4.09 3.84 3.57 4.03 0.93", "O 103 (Zn4) 2.95 3.30 3.05 2.90 3.12 0.42", "O 148 (GaZn3) 2.96 -2.91 2.72 2.56 2.81 0.51", "O 131 (Zn4) 2.99 -1.59 -1.73 -1.66 -1.73 0.25", "Zn 38 (4 O) 3.00 -21.6 20.1 20.3 20.4 0.96", "O 144 (GaZn3) 3.04 1.78 -1.32 1.29 -1.31 0.95", "O 74 (Zn5) 3.15 -1.17 -1.11 -1.11 -1.10 0.69", "O 133 (GaZn2) 3.20 5.06 5.17 4.80 5.35 0.48", "Ga 10 (4 O) 3.21 11.1 12.4 12.4 12.9 0.75", "Zn 32 (4 O) 3.31 7.2 8.6 8.8 8.9 0.86", "O 140 (Zn4) 3.35 -2.22 -2.69 -2.58 -2.78 0.49", "Zn 66 (4 O) 3.74 31.9 31.5 32.0 31.7 0.26", "Zn 34 (4 O) 3.80 19.2 19.7 19.9 19.9 0.66", "Zn 45 (4 O) 3.81 22.3 21.3 21.8 21.6 0.87", "Zn 35 (4 O) 3.84 26.3 26.6 27.1 27.2 0.93"]}, "run_times": ["r²SCAN ground state, with core levels and field gradients, in VASP, 2 runs (150 atoms): 395 to 775 s each on 16 vCPUs (AMD EPYC).", "LAK ground state, with core levels and field gradients, in VASP (150 atoms): 472 s on 16 vCPUs (Intel Xeon).", "HSE06 ground state, with core levels and field gradients, in VASP (150 atoms): 2,420 s on 16 vCPUs (AMD EPYC)."]}